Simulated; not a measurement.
{"series": "Ions by the loss of C2H4 from M(C2H4)2, in the gas", "what_changes": "the central atom, M", "about": "These values are gathered from the members' own records, and the series may have further members that aren't given here. A pair of members is compared in the methods that have both. The methods disagree on it if two put it in opposite orders, each by more than any stated margin, and it's otherwise too close to tell if one is within that margin. Signs are counted likewise. A percentage is null where the mean size is within the margin. Agreement between methods doesn't show that they're right.", "quantities": [{"quantity": "the threshold at 0 K of dissociative ionisation, in eV", "methods_and_checks": ["A threshold is the least energy that an electron has to bring for the parts at rest, with no barrier or resonance calculated, and a negative one means that the step gives out energy. Single points in PySCF, in a triple-zeta basis with diffuse functions (quadruple zeta for CCSD(T)), on ωB97X-D3(BJ) structures, with a shared spin–orbit shift and, unless the value is vertical, zero-point energy. A member may never have been made. Each ion has the lowest form that any start reached. Other isomers weren't searched for, and may lie lower. The check that follows covers only the members that are marked as within it. On 16 measured thresholds of dissociative ionisation (of halomethanes, three hydrides and three carbonyls), ωB97M-V is off by a mean of 0.25 eV (2.1%), which passes the limit of 3% that was set beforehand, as do its trends."], "members": [{"member": "e⁻ + Co(C2H4)2 → Co(C2H4)⁺ + C2H4 + 2 e⁻", "note": "ωB97M-V is 0.52 eV from CCSD(T) for this value, so the main value is unsure. CCSD(T) is unsure, since its triples move it by 0.64 eV for this value. Its own record has more doubts.", "ωB97M-V": 7.65, "PBE0-D3(BJ)": 7.86, "r²SCAN-D4": 8.48, "B2GP-PLYP-D3(BJ)": 6.95, "CCSD(T)": 8.16}, {"member": "e⁻ + Rh(C2H4)2 → Rh(C2H4)⁺ + C2H4 + 2 e⁻", "ωB97M-V": 8.4, "PBE0-D3(BJ)": 8.61, "r²SCAN-D4": 8.82, "B2GP-PLYP-D3(BJ)": 8.75, "CCSD(T)": 8.64}, {"member": "e⁻ + Ir(C2H4)2 → Ir(C2H4)⁺ + C2H4 + 2 e⁻", "ωB97M-V": 9.68, "PBE0-D3(BJ)": 9.84, "r²SCAN-D4": 10.02, "B2GP-PLYP-D3(BJ)": 9.95, "CCSD(T)": 9.83}], "agreement": {"margin": 0.05, "all methods": {"on_each_member's_sign": {"agree": 3, "disagree": 0}, "on_each_pair's_order": {"agree": 3, "disagree": 0}}, "PBE0-D3(BJ) against ωB97M-V": {"on_each_member's_sign": {"agree": 3, "disagree": 0}, "on_each_pair's_order": {"agree": 3, "disagree": 0}, "mean_difference": 0.193, "mean_absolute_difference_as_percent_of_the_mean_size": 2.3, "mean_absolute_difference_in_changes_between_members_as_percent_of_their_mean_size": 2.5}, "r²SCAN-D4 against ωB97M-V": {"on_each_member's_sign": {"agree": 3, "disagree": 0}, "on_each_pair's_order": {"agree": 3, "disagree": 0}, "mean_difference": 0.53, "mean_absolute_difference_as_percent_of_the_mean_size": 6.2, "mean_absolute_difference_in_changes_between_members_as_percent_of_their_mean_size": 24.1}, "B2GP-PLYP-D3(BJ) against ωB97M-V": {"on_each_member's_sign": {"agree": 3, "disagree": 0}, "on_each_pair's_order": {"agree": 3, "disagree": 0}, "mean_difference": -0.0267, "mean_absolute_difference_as_percent_of_the_mean_size": 5.1, "mean_absolute_difference_in_changes_between_members_as_percent_of_their_mean_size": 51.7}, "CCSD(T) against ωB97M-V": {"on_each_member's_sign": {"agree": 3, "disagree": 0}, "on_each_pair's_order": {"agree": 3, "disagree": 0}, "mean_difference": 0.3, "mean_absolute_difference_as_percent_of_the_mean_size": 3.5, "mean_absolute_difference_in_changes_between_members_as_percent_of_their_mean_size": 17.7}}}, {"quantity": "the threshold at 0 K of dissociative attachment, with the electron on what remains, in eV", "methods_and_checks": ["A threshold is the least energy that an electron has to bring for the parts at rest, with no barrier or resonance calculated, and a negative one means that the step gives out energy. Single points in PySCF, in a triple-zeta basis with diffuse functions (quadruple zeta for CCSD(T)), on ωB97X-D3(BJ) structures, with a shared spin–orbit shift and, unless the value is vertical, zero-point energy. A member may never have been made. Each ion has the lowest form that any start reached. Other isomers weren't searched for, and may lie lower. Thresholds of attachment aren't checked against measurements."], "members": [{"member": "e⁻ + Co(C2H4)2 → Co(C2H4)⁻ + C2H4", "note": "The methods disagree on the spin of Co(C2H4)⁻: the singlet is lower in B2GP-PLYP-D3(BJ), by up to 0.16 eV. The relaxed Co(C2H4)⁻ is taken as the triplet in every method. In ωB97M-V, Co(C2H4)2 is a mixture of spins (⟨S²⟩ is 0.93, against 0.75 for a pure doublet), and no energy is corrected for that. Its own record has more doubts.", "ωB97M-V": 1.27, "PBE0-D3(BJ)": 1.33, "r²SCAN-D4": 1.57, "B2GP-PLYP-D3(BJ)": 1.12, "CCSD(T)": 1.4}, {"member": "e⁻ + Rh(C2H4)2 → Rh(C2H4)⁻ + C2H4", "note": "In ωB97M-V, Rh(C2H4)⁻ is a mixture of spins (⟨S²⟩ is 0.53, against 0.00 for a pure singlet), and no energy is corrected for that.", "ωB97M-V": 1.08, "PBE0-D3(BJ)": 1.05, "r²SCAN-D4": 0.99, "B2GP-PLYP-D3(BJ)": 1.26, "CCSD(T)": 0.9}, {"member": "e⁻ + Ir(C2H4)2 → Ir(C2H4)⁻ + C2H4", "note": "ωB97M-V is 0.45 eV from CCSD(T) for this value, so the main value is unsure. The triplet of Ir(C2H4)⁻ lies too close to its singlet to be sure of its spin. Its own record has more doubts.", "ωB97M-V": 1.75, "PBE0-D3(BJ)": 1.72, "r²SCAN-D4": 1.7, "B2GP-PLYP-D3(BJ)": 1.85, "CCSD(T)": 1.3}], "agreement": {"margin": 0.05, "all methods": {"on_each_member's_sign": {"agree": 3, "disagree": 0}, "on_each_pair's_order": {"agree": 1, "disagree": 2}}, "PBE0-D3(BJ) against ωB97M-V": {"on_each_member's_sign": {"agree": 3, "disagree": 0}, "on_each_pair's_order": {"agree": 3, "disagree": 0}, "mean_difference": 0.0, "mean_absolute_difference_as_percent_of_the_mean_size": 2.9, "mean_absolute_difference_in_changes_between_members_as_percent_of_their_mean_size": 13.4}, "r²SCAN-D4 against ωB97M-V": {"on_each_member's_sign": {"agree": 3, "disagree": 0}, "on_each_pair's_order": {"agree": 3, "disagree": 0}, "mean_difference": 0.0533, "mean_absolute_difference_as_percent_of_the_mean_size": 10.7, "mean_absolute_difference_in_changes_between_members_as_percent_of_their_mean_size": 58.2}, "B2GP-PLYP-D3(BJ) against ωB97M-V": {"on_each_member's_sign": {"agree": 3, "disagree": 0}, "on_each_pair's_order": {"agree": 2, "disagree": 1}, "mean_difference": 0.0433, "mean_absolute_difference_as_percent_of_the_mean_size": 10.5, "mean_absolute_difference_in_changes_between_members_as_percent_of_their_mean_size": 49.3}, "CCSD(T) against ωB97M-V": {"on_each_member's_sign": {"agree": 3, "disagree": 0}, "on_each_pair's_order": {"agree": 2, "disagree": 1}, "mean_difference": -0.167, "mean_absolute_difference_as_percent_of_the_mean_size": 18.5, "mean_absolute_difference_in_changes_between_members_as_percent_of_their_mean_size": 86.6}}}]}